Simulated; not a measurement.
{"formula": "K2Cr2TiSe6", "space_group": "C2/m", "property": "band gap", "method": {"name": "HSE06, without phonons or spin–orbit coupling", "program": "dft", "known_error": "In our tests on 44 magnetic insulators of 3d metals, HSE06 missed the measured gap, mostly an edge of absorption, by 0.7 eV on average, and was usually too wide."}, "notes": ["The least direct gap is taken within one spin.", "HSE06 can open a false gap in a magnetic chalcogenide, pnictide or intermetallic compound of V, Cr, Fe, Co or Ni that is really a metal, or make a real gap far too wide: in one of our tests three times the measured one.", "Coordinates of k are in the reciprocal axes of the conventional cell.", "The remaining notes are on the crystal's structure and ground state.", "r²SCAN+rVV10 can choose the wrong magnetic order, or give one to a crystal that really has none."], "caution": "The crystal's structure or ground state is in some doubt; see the notes after the results.", "values": {"band_gap_eV": 1.21, "gap_type": "between opposite spins", "valence_top_at": "Γ", "conduction_bottom_at": "zone-boundary point k = (0, 1, 0)", "least_direct_gap_eV": 1.37, "least_direct_gap_at": "Γ"}, "structure": {"cell": {"a": 6.385, "b": 11.07, "c": 7.956, "beta": 105.38}, "sites": [["K", "4g", 0, 0.1654, 0], ["Cr", "4h", 0, 0.3323, 0.5], ["Ti", "2c", 0, 0, 0.5], ["Se", "4i", 0.2771, 0, 0.3154], ["Se", "8j", 0.2302, 0.1665, 0.6847]], "relaxed_in": "r²SCAN+rVV10", "starting_structure": "a calculated one from the Alexandria database"}, "ground_state": {"method": "r²SCAN+rVV10", "program": "dft", "energy_above_hull_meV_per_atom": 0, "band_gap_eV": 0.7, "magnetic_order": "ferromagnetic", "kind_of_order_is_decided_in_this_method": false}, "notes_on_the_results": {"notes": ["The valence top is in the majority spin, and the conduction bottom in the other.", "The remaining notes are on the crystal's structure and ground state.", "The magnetic order is undecided, since the lowest states are too close to rank with confidence."]}, "run_times": {"this_property": ["HSE06 single point with band energies (11 atoms, 30 k-points, bands at 5 k-points, spin-polarised): 56 s on 16 vCPUs (Intel Xeon)."]}}